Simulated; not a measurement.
{"material": "amorphous Zr₅₃Ta₄₇ oxide", "family": "optical oxide films and glasses", "design": {"base": "Zr", "second": "Ta", "second_percent": 47, "third": null, "third_percent": 0, "fourth": null, "fourth_percent": 0}, "nominal_atomic_percent": {"O": 69.09, "Ta": 14.53, "Zr": 16.38}, "method": "One cell of this glass, which learned potentials quenched from the melt and DFT then relaxed. One cell's values scatter about the glass's. Springs kept the hot anions from pairing. So fast a quench leaves more disorder than a real glass has, and the composition may really crystallise or unmix. VASP then calculated the cells in r²SCAN+rVV10 at one k-point, without spin. A cell counts as relaxed if no force is over 0.15 eV/Å. A learned potential proposes how the ions follow a strain or a field, and directions in which it slides are pinned. That can leave one cell's modulus a fifth too high. The moduli are Voigt's averages, an upper bound. Neighbours are counted within 1.32 times the cation's usual distance to its three nearest anions, and their means are over the cations. The mean bond length averages each kind of bond's median. The formation energy is from the elements' crystals and molecules, whose runs had their own cutoff and k-meshes, with no correction. The electrons' responses are plain r²SCAN's. The spectrum is of independent electrons on a finer mesh, with the empty bands raised by HSE06's shift. Tauc's line is fitted where α is 30,000 to 200,000 per cm, and no gap is given where it ends well below the cells' lowest transitions. The index is at 633 nm, from ε∞ in a finite field, with that spectrum's dispersion.", "check_against_measurements": {"summary": "Against measurements on dense films and bulk glasses of oxides and oxynitrides, this method's mean error, and its root-mean-square error in a change, were: density 1% low and 5% (45 cases); Young's modulus 18% low and 21% (29 cases); index 1% high and 3% (34 cases); dielectric constant κ 3% low and 37% (76 cases); Tauc gap 13% low and 23% (31 cases, and 1 with no value). Over amorphous materials of all sorts, they were 1% high and 2% for 50 bond lengths, and 1% high and 13% for 53 coordination numbers. No formation energy or thermal conductivity was compared.", "properties": {"density": {"bar": "met", "least_change_taken_as_resolved": "12%"}, "Young's modulus": {"bar": "missed, with an error in a change of 21% (23% among films), against a bar of 11% and 64% for predicting no change", "least_change_taken_as_resolved": "26%"}, "refractive index": {"bar": "missed, with an error in a change of 4.1% among films, against a bar of 3.5% and 19% for predicting no change", "least_change_taken_as_resolved": "7%"}, "dielectric constant κ": {"bar": "missed, with an error in a change of 37% (45% among films), against a bar of 15% and 90% for predicting no change", "least_change_taken_as_resolved": "57%"}, "Tauc gap": {"bar": "missed, with an error in a change of 23%, against a bar of 9% and 39% for predicting no change", "least_change_taken_as_resolved": "26%"}, "mean bond length": {"bar": "missed, with an error in a change of 2.7% among films, against a bar of 2% and 22% for predicting no change", "least_change_taken_as_resolved": "4%"}, "mean coordination number": {"bar": "missed, with an error in a change of 13% (15% among films), against a bar of 10% and 69% for predicting no change", "least_change_taken_as_resolved": "17%"}}}, "known_limit": "In the comparison with measurements, five of nine films with much La or Zr had a calculated κ of 1.6 to 1.8 times the measured one, though two of LaLuO₃ had a third too little. So a rise in κ that comes from adding either may not be real.", "atoms_in_the_cell": {"O": 67, "Ta": 14, "Zr": 16}, "density_g_per_cm3": 6.511, "youngs_modulus_gpa": 87.391, "mean_coordination": 5.9, "mean_bond_length_angstrom": 2.046, "formation_energy_ev_per_atom": -3.328, "bulk_modulus_gpa": 91.68, "shear_modulus_gpa": 32.581, "failures": [], "structure_from_the_learned_potential": {"cubic_cell_side_angstrom": 10.941, "positions_angstrom": {"O": [[8.085, 1.892, 6.281], [9.249, 6.658, 6.647], [8.327, 8.937, 4.827], [3.936, 6.934, 1.927], [6.896, 8.379, 2.84], [6.408, 5.794, 2.114], [6.325, 6.968, 5.634], [4.714, 5.088, 4.406], [1.523, 1.803, 8.613], [6.399, 2.842, 2.436], [3.444, 0.857, 6.361], [8.85, 4.4, 1.723], [1.379, 0.661, 2.166], [6.111, 1.313, 10.901], [4.094, 8.397, 5.304], [2.292, 3.608, 5.614], [2.706, 4.529, 2.175], [2.647, 5.493, 10.27], [6.601, 7.617, 0.045], [5.62, 4.199, 10.92], [0.632, 6.919, 10.757], [3.515, 2.578, 3.529], [9.562, 10.353, 6.694], [0.407, 10.361, 9.688], [4.115, 0.848, 9.385], [6.407, 2.771, 8.238], [7.552, 7.981, 8.343], [4.746, 9.39, 1.461], [1.107, 10.632, 7.053], [0.326, 3.807, 10.506], [7.794, 4.421, 5.868], [5.207, 4.962, 6.978], [6.164, 10.367, 6.399], [5.539, 2.37, 5.273], [9.611, 2.733, 4.175], [5.644, 9.698, 9.762], [2.359, 6.085, 4.894], [0.86, 1.134, 4.765], [0.559, 5.972, 2.553], [7.167, 0.323, 3.726], [4.258, 10.691, 4.036], [9.364, 0.955, 1.774], [8.335, 10.726, 9.268], [10.623, 2.05, 6.903], [1.182, 4.868, 8.092], [0.281, 8.106, 5.567], [9.349, 8.396, 10.124], [2.788, 6.748, 7.359], [9.886, 10.694, 4.082], [2.843, 10.534, 0.098], [3.593, 3.453, 8.389], [0.272, 7.257, 8.128], [1.802, 8.509, 1.61], [8.799, 6.183, 3.824], [7.957, 3.105, 10.805], [1.763, 9.733, 4.165], [2.327, 8.517, 9.603], [9.689, 1.822, 9.671], [7.576, 10.129, 0.771], [3.022, 2.867, 10.852], [9.402, 4.05, 7.997], [9.997, 9.078, 1.761], [8.847, 5.572, 10.059], [0.576, 3.057, 2.514], [10.655, 4.724, 5.381], [4.139, 0.97, 1.755], [3.651, 9.581, 7.669]], "Ta": [[1.979, 3.62, 9.318], [9.422, 3.319, 6.132], [3.071, 4.427, 4.071], [7.426, 9.035, 9.879], [10.682, 1.43, 3.144], [9.513, 3.813, 9.865], [8.097, 7.121, 5.233], [0.359, 9.956, 5.353], [5.717, 7.546, 1.681], [6.95, 4.191, 1.338], [4.352, 10.114, 6.02], [6.259, 3.531, 6.543], [1.914, 6.814, 9.066], [4.764, 10.813, 0.076]], "Zr": [[7.894, 10.905, 5.624], [10.281, 0.426, 8.302], [2.491, 2.426, 1.762], [5.012, 2.769, 9.676], [0.784, 6.269, 6.264], [9.252, 6.938, 8.699], [0.258, 8.861, 0.22], [2.47, 10.577, 8.936], [5.353, 1.414, 3.516], [8.196, 1.032, 10.941], [2.86, 10.072, 2.444], [1.804, 1.884, 6.415], [8.403, 9.768, 2.662], [2.07, 6.4, 1.332], [10.116, 4.765, 3.159], [4.328, 6.525, 5.897]]}}, "structure_relaxed_by_dft": {"cubic_cell_side_angstrom": 10.89, "positions_angstrom": {"O": [[8.258, 1.838, 6.352], [8.96, 6.719, 6.368], [8.353, 9.002, 4.768], [3.959, 6.868, 2.035], [7.018, 8.203, 2.915], [6.405, 5.721, 2.125], [6.214, 6.874, 5.323], [4.739, 4.717, 4.858], [1.48, 1.729, 8.694], [6.472, 2.814, 2.356], [3.445, 0.921, 6.281], [8.986, 4.268, 1.375], [1.441, 0.65, 2.222], [6.084, 1.283, 10.783], [4.111, 8.403, 5.307], [2.034, 3.632, 5.434], [2.836, 4.476, 2.163], [2.656, 5.436, 10.187], [6.574, 7.572, 0.087], [5.515, 4.164, 10.865], [0.612, 6.767, 10.759], [3.552, 2.547, 3.563], [9.587, 10.348, 6.646], [0.314, 10.356, 9.699], [4.093, 0.812, 9.343], [6.272, 2.85, 8.008], [7.354, 7.909, 8.276], [4.787, 9.309, 1.504], [1.124, 10.673, 7.079], [0.354, 3.85, 10.471], [7.649, 4.361, 5.863], [5.223, 5.304, 7.283], [6.158, 10.321, 6.47], [5.643, 2.275, 5.27], [9.589, 2.76, 4.164], [5.631, 9.606, 9.711], [2.494, 6.109, 4.843], [0.841, 1.152, 4.841], [0.666, 5.867, 2.664], [7.207, 0.339, 3.727], [4.319, 10.633, 4.029], [9.346, 0.97, 1.782], [8.321, 10.673, 9.246], [10.657, 2.23, 6.974], [1.266, 4.771, 7.998], [0.318, 8.091, 5.589], [9.292, 8.208, 9.936], [2.644, 6.822, 7.313], [9.965, 10.61, 3.992], [2.859, 10.414, 0.13], [3.51, 3.282, 8.198], [0.086, 6.973, 8.063], [1.798, 8.423, 1.581], [8.744, 6.044, 3.596], [7.753, 3.048, 10.599], [1.828, 9.705, 4.208], [2.07, 8.463, 9.515], [9.62, 1.94, 9.634], [7.517, 10.086, 0.785], [3.076, 2.837, 10.774], [9.342, 4.302, 8.045], [9.942, 8.993, 1.699], [8.515, 5.583, 10.034], [0.645, 3.037, 2.477], [10.526, 4.776, 5.338], [4.171, 0.95, 1.746], [3.585, 9.561, 7.646]], "Ta": [[1.97, 3.58, 9.316], [9.358, 3.407, 6.223], [3.081, 4.381, 4.084], [7.443, 8.944, 9.827], [10.675, 1.443, 3.186], [9.402, 3.91, 10.024], [7.942, 7.16, 4.858], [0.39, 9.964, 5.38], [5.729, 7.51, 1.731], [6.921, 4.174, 1.225], [4.353, 10.119, 6.021], [5.97, 3.784, 6.42], [1.759, 6.699, 9.023], [4.784, 10.722, 0.073]], "Zr": [[7.855, 0.004, 5.655], [10.233, 0.533, 8.284], [2.568, 2.389, 1.756], [5.007, 2.71, 9.541], [0.814, 6.248, 6.148], [8.959, 6.696, 8.42], [0.207, 8.742, 0.143], [2.41, 10.518, 8.949], [5.409, 1.41, 3.511], [8.173, 1.033, 0.015], [2.866, 9.979, 2.465], [1.836, 1.952, 6.499], [8.424, 9.771, 2.658], [2.095, 6.343, 1.366], [10.084, 4.664, 3.069], [4.278, 6.561, 5.988]]}}, "run_times": ["melt and quench on the learned potential PET-MAD-S 1.6 (with VASP's single points, to correct its pressure), 6 runs (97 atoms): 6,082 to 6,487 s each on 4 vCPUs (AMD EPYC, Intel Xeon).", "r²SCAN+rVV10 relaxation in VASP, 6 runs (97 atoms): 299 to 1,102 s each on 16 vCPUs (AMD EPYC, Intel Xeon).", "r²SCAN response to a field in VASP, 4 runs (97 atoms): 946 to 2,533 s each on 16 vCPUs (AMD EPYC, Intel Xeon).", "r²SCAN+rVV10 force constants in VASP, 4 runs (97 atoms): 512 to 676 s each on 16 vCPUs (AMD EPYC).", "r²SCAN+rVV10 elastic constants in VASP, 6 runs (97 atoms): 746 to 2,002 s each on 16 vCPUs (AMD EPYC, Intel Xeon).", "HSE06 levels in VASP, 4 runs (97 atoms): 162 to 438 s each on 16 vCPUs (AMD EPYC, Intel Xeon).", "r²SCAN optical spectrum in VASP, 4 runs (97 atoms): 579 to 1,403 s each on 16 vCPUs (AMD EPYC, Intel Xeon)."]}